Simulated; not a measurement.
{"formula": "CoPt3", "space_group": "Imm2", "property": "electric field gradients and quadrupole couplings", "method": {"name": "r²SCAN", "program": "dft", "known_error": "These runs use the DFT code's usual PAW data, as the ground state did."}, "notes": ["The gradients are for atoms at rest. Vzz is the tensor's principal value of largest size. A coupling is the size of eQVzz/h, for the isotope's tabulated quadrupole moment Q (Stone, IAEA, INDC(NDS)-0833, 2021). A site's number counts its element's sites in the structure's order.", "Spin–orbit coupling is left out, which can move the gradients at and beside Pt. In our tests it moved some heavy elements' by next to nothing, and Bi's in Bi₂Se₃ by over half.", "The gradients are those of the magnetic state, whose order, uneven filling of the orbitals or slight distortion can give a site a gradient or an asymmetry that the structure's symmetry forbids. Where it makes a site's atoms differ, the largest is given. An NQR line leaves out the hyperfine field of that order, which would split it.", "The remaining notes are on the crystal's structure and ground state.", "r²SCAN puts the magnetic metals Cr, Fe and Co too low in energy beside many of their compounds, so one that has been made can seem unstable, most of all where that element is among its competing phases.", "r²SCAN can give a metal moments that are too large, or that the real one lacks, and can choose the wrong order."], "caution": "Some of these results are doubtful; see the notes after them.", "values": {"sites": {"Co": {"Vzz_1e21_V_per_m2": 0.5, "asymmetry": 0.32, "isotope": "59Co", "quadrupole_coupling_size_MHz": 5.04, "highest_NQR_line_MHz": 1.07}, "Pt1": {"Vzz_1e21_V_per_m2": 6.28, "asymmetry": 0.3, "Vzz_axis": "along c"}, "Pt2": {"Vzz_1e21_V_per_m2": 5.55, "asymmetry": 0.1, "Vzz_axis": "towards a neighbouring Co"}}}, "structure": {"cell": {"a": 2.733, "b": 9.008, "c": 4.737}, "sites": [["Co", "2a", 0, 0, 0], ["Pt", "2b", 0, 0.5, 0.0134], ["Pt", "4d", 0, 0.2585, 0.6649]], "relaxed_in": "r²SCAN", "starting_structure": "a calculated one from the Alexandria database"}, "ground_state": {"method": "r²SCAN", "program": "dft", "energy_above_hull_meV_per_atom": 95, "magnetic_order": "ferromagnetic", "kind_of_order_is_decided_in_this_method": false}, "notes_on_the_results": {"notes": ["The gradient at Pt1 and Pt2 is what is left of large parts that cancel.", "At Co, a coarser mesh of k-points may change the gradient by up to a quarter, or by 0.04 × 10²¹ V/m² where it is small.", "We haven't compared a gradient at Pt1 and Pt2 with measurement, so the known error doesn't cover it.", "The remaining notes are on the crystal's structure and ground state.", "The crystal lies 95 meV per atom above another structure of this formula, a measured one (COD 1524398) in space group Pm-3m."]}, "run_times": {"this_property": ["r²SCAN single point with electric field gradients (8 atoms, 3,840 k-points, spin-polarised): 14 min on 16 vCPUs (Intel Xeon).", "r²SCAN single point with electric field gradients on a coarser k-mesh as a check (8 atoms, 1,920 k-points, spin-polarised): 13 min on 16 vCPUs (Intel Xeon).", "Together these used 7.3 vCPU-hours."]}}